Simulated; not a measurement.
{"formula": "WMoSe4", "space_group": "Cmm2", "property": "point defect", "of": {"defect": "interstitial H"}, "method": {"name": "r²SCAN+rVV10 supercell at one k-point, searched from several starting structures in PBEsol, corrected for its size, and set against HSE06's band edges", "program": "VASP 6.6.1, with our DFT code for the band edges and the permittivity, and pydefect 0.10.1 for the correction", "known_error": "This sort of defect wasn't checked systematically, but donors' levels deeper than 0.1 eV were 0.4 eV from measured ones on average, and anion vacancies' 0.6 eV; formation energies were 0.5 eV off for Schottky and Frenkel pairs, nearly all in halides, and a like calculation of neutral oxygen vacancies was 0.8 eV off."}, "notes": ["Charges from +1 to −1 were calculated, in a supercell of 48 atoms whose images lie 10.1 Å apart. There, at one mean-value k-point, away from Γ, VASP relaxed 15 defect structures with PBEsol, and then, with r²SCAN+rVV10, the best at each charge that the defect held. A relaxation stops, often at its first step in the second functional, once it is predicted to gain under 4 meV more in the first or 8 meV in the second, and that gain is counted. One that runs out of steps may have up to 50 meV left. The size correction (after Kumagai and Oba) uses a static permittivity of 6.2 to 15.4 by axis.", "H₂ is taken as no richer than at 1000 K and 1 bar, and all else is at 0 K.", "Only its likeliest places were calculated, so a lower one may have been missed. Only the nearest neighbours are listed, so longer bonds may be left out."], "caution": "Some of these results are doubtful; see the notes after them.", "values": {"host_band_gap_eV": 1.5, "stable_charges": [1, 0], "further_charges_may_be_stable": true, "transition_levels": [{"charges": "+1/0", "above_valence_band_eV": 1.02, "below_conduction_band_eV": 0.48}], "formation_energy_with_fermi_level_at_valence_band_top_eV": {"+1": 0.84, "0": 1.86}, "formation_energy_with_fermi_level_in_mid_gap_eV": 1.59, "growth_for_these_energies": {"favours_the_defect": "most", "chemical_potentials_from_elements_at_0_K_eV": {"H": -0.71}, "in_equilibrium_with": ["H₂ gas at 1000 K and 1 bar"]}, "unpaired_electrons": {"+1": 0, "0": 1}, "capture_of_a_carrier": {"charge_before": 0, "captures": "hole", "zero_phonon_line_eV": 1.02, "relaxation_energy_eV": 0.14, "mean_phonon_energy_meV": 37, "huang_rhys_factor": 3.7, "classical_barrier_to_nonradiative_capture_eV": 1.39, "emission_peak_if_radiative_eV": 0.88, "emission_width_at_300_K_eV": 0.22}}, "structure": {"cell": {"a": 3.311, "b": 13.329, "c": 5.713}, "sites": [["W", "2a", 0, 0, 0], ["Mo", "2b", 0, 0.5, 0.4978], ["Se", "4e", 0, 0.1247, 0.3323], ["Se", "4e", 0, 0.3756, 0.8327]], "relaxed_in": "r²SCAN+rVV10", "starting_structure": "a calculated one from the Open Quantum Materials Database"}, "ground_state": {"method": "r²SCAN+rVV10", "program": "our DFT code", "energy_above_hull_meV_per_atom": 6, "magnetic_order": "none"}, "notes_on_the_results": {"notes": ["Aligned by the mean electrostatic potential, HSE06's valence-band top lies 0.20 eV below r²SCAN+rVV10's, and its conduction-band bottom 0.21 eV above r²SCAN+rVV10's, whose gap is 1.08 eV with the supercell's settings. These values leave out spin–orbit coupling, which narrows the ground state's gap by 0.04 eV. Unless it is said below, a deep level stays put while those edges move, so its depth changes by that edge's shift.", "At a charge of +1, it has 2 W at 1.91 Å and 1 Mo at 1.91 Å. At a charge of 0, with one unpaired electron and 59% of the atoms' spin on one Mo, it has 2 W at 1.89 Å and 1 Mo at 2.06 Å. At a charge of −1, it has 2 W at 1.86 Å.", "At a charge of 0 the defect can capture a hole from the valence-band top, which frees 1.02 eV. The atoms then move, by 1.8 amu^½ Å in mass-weighted distance, and give 0.14 eV to phonons, so the emission peaks at 0.88 eV. By the forces that set off that motion, the phonons' mean energy is 37 meV, and so the Huang–Rhys factor is 3.7. That makes the band 0.17 eV wide at half its height in the cold, and 0.22 eV at 300 K. The two states' parabolas cross 1.4 eV up, which is the classical barrier to capture without light. Any error in HSE06's gap passes into these energies. Stiff modes rule the phonons' mean energy, so the Huang–Rhys factor is a lower bound. In our tests in GaN, this method's emission peaks were 0.15 to 0.9 eV too low.", "The energy at a charge of −1 turns on whether one of its orbitals shifts with a band edge from r²SCAN to HSE06, so neither that nor its levels are settled. Whether a charge more negative than 0 is stable isn't known, since that turns on an energy that this method can't give.", "These numbers aren't settled, and are only for information. With the Fermi level at the valence-band top, the formation energy came out at 3.32 eV at a charge of −1. Counted from the valence-band top, the runs put the level (0/−1) at 1.46 eV.", "The remaining notes are on the crystal's structure and ground state.", "Another structure of this formula, one from the Materials Project in space group P-6m2, lies 5 meV per atom below the crystal.", "At its size, the gap in r²SCAN+rVV10 is typically 20 to 40% too narrow, by our tests, and can be under half the real one."]}, "run_times": {"this_property": ["Our DFT code, r²SCAN single point, 2 runs (6 atoms): 8 s (80 k-points) and 12 s (360 k-points) on 4 vCPUs (AMD EPYC).", "Our DFT code, r²SCAN single point with band energies, 4 runs (6 atoms): from 9 s (80 k-points, bands at 10 k-points) to 15 s (80 k-points, bands at 100 k-points) on 4 vCPUs (AMD EPYC), summing to 47 s.", "Our DFT code, HSE06 single point with band energies (6 atoms, 144 k-points, bands at 4 k-points): 81 s on 16 vCPUs (AMD EPYC).", "Our DFT code, r²SCAN DFPT Γ-point phonons, permittivity and Born charges with their ground state (6 atoms, 144 k-points, further k-points of its own for the field's response): 37 s on 16 vCPUs (AMD EPYC).", "pydefect, finite-size charge corrections, 17 runs: 2 to 3 s each on 4 vCPUs, summing to 35 s.", "Its runs, timed or not, include those on the perfect crystal, and any on an element, but not those behind its hull of competing phases."]}}